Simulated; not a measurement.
{"formula": "AgHgSF", "space_group": "Pmma", "property": "orbital make-up of the electronic states", "method": {"name": "r²SCAN, with Löwdin's projections of the states", "program": "our DFT code", "known_error": "In our tests on 61 crystals, our DFT code and VASP agreed within 0.05 eV on a centre and 1 point on a share nine times in ten, but another choice of orbitals often changes a share by 10 to 60% of itself, and typically moves a centre by 0.1 eV, or by 0.3 for an early metal's d and 0.7 for a metal's p."}, "notes": ["Our DFT code projects the states on free atoms' orbitals, made orthogonal by Löwdin's method, and our own script averages over energy, so counts and shares are approximate.", "A shell's centre is the mean energy of the middle 80% of its filled states, over all its element's atoms, and its marks are the means around their 10% and 90% points. Its count includes its share of the bonds, so a formally empty shell has one too.", "What a shell has below the lowest energy that is counted, as in the 2s bands of N, O and F, is left out, so its count can be short.", "Energies are from the valence-band top, and states are counted down to −12 eV, or −17 for Hg 5d. A shell may have gaps between its marks, so its centre is a mean and needn't be a level. Weight in a distant band can pull a mark far out, and the centre too.", "The shares of the highest filled and the lowest empty state are means over any states that are degenerate with them. Those within 0.3 eV can differ, since a flatter band nearby can outweigh that state.", "These states are calculated without spin–orbit coupling, which would split Hg 5d.", "The remaining notes are on the crystal's structure and ground state.", "r²SCAN puts Cu's and Ag's filled d levels too high, so such a compound's gap is typically 0.6 to 1.1 eV too narrow, and can close."], "caution": "Some of these results are doubtful; see the notes after them.", "values": {"filled_shells": {"Ag 4d": {"electrons_per_atom": 9.8, "centre_eV": -2.44, "lower_mark_eV": -4.2, "upper_mark_eV": -0.9}, "Hg 5d": {"electrons_per_atom": 9.9, "centre_eV": -6.73, "lower_mark_eV": -7.7, "upper_mark_eV": -5.4}, "S 3p": {"electrons_per_atom": 4.8, "centre_eV": -3.53, "lower_mark_eV": -6.9, "upper_mark_eV": -0.8}, "F 2p": {"electrons_per_atom": 5.8, "centre_eV": -2.64, "lower_mark_eV": -4.3, "upper_mark_eV": -1.0}}, "shares_within_0.3_eV_of_the_valence_band_top_percent": {"Ag 4d": 45, "S 3p": 31, "F 2p": 16, "Hg 5d": 2, "the rest": 6}, "shares_within_0.3_eV_of_the_conduction_band_bottom_percent": {"S 3p": 20, "Hg 5d": 7, "F 2p": 2, "Ag 4d": 1, "the rest": 70}, "shares_of_the_highest_filled_state_percent": {"Ag 4d": 44, "S 3p": 35, "F 2p": 12, "Hg 5d": 2, "the rest": 6}, "shares_of_the_lowest_empty_state_percent": {"S 3p": 17, "Hg 5d": 7, "F 2p": 2, "Ag 4d": 1, "the rest": 73}}, "structure": {"cell": {"a": 9.167, "b": 4.658, "c": 8.131}, "sites": [["Ag", "4i", 0.0872, 0, 0.3164], ["Hg", "2b", 0, 0.5, 0], ["Hg", "2f", 0.25, 0.5, 0.6843], ["S", "4j", -0.0075, 0.5, 0.7114], ["F", "2e", 0.25, 0, 0.0817], ["F", "2e", 0.25, 0, 0.547]], "relaxed_in": "r²SCAN", "starting_structure": "a calculated one, made by putting other elements into a structure from the Materials Project or the Crystallography Open Database and relaxing it with the learned potential PET-OMat"}, "ground_state": {"method": "r²SCAN", "program": "our DFT code", "energy_above_hull_meV_per_atom": 50, "magnetic_order": "none"}, "notes_on_the_results": {"notes": ["The rest of the states lies in shells that aren't named, such as most elements' outer s, or in no orbital, as between the atoms. At the conduction-band bottom it is so large that the named shells are a poor description. Most metals' empty p shells aren't projected on, so their neighbours' counts and shares take in part of that weight."]}, "run_times": {"this_property": ["Our DFT code, r²SCAN single point with density of states (16 atoms, 54 k-points, 504-point k-mesh for the density of states): 32 s on 16 vCPUs (AMD EPYC)."]}}